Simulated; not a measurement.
{"subject": "Diffusion of C as an interstitial along the Σ9 (221)[1-10] symmetric tilt boundary of CoSi2 (fluorite)", "series": ["Interstitials diffusing along the Σ9 (221)[1-10] symmetric tilt boundary of CoSi2 (fluorite), in which the moving element changes", "Diffusion of C as an interstitial along grain boundaries of CoSi2 (fluorite), in which the boundary changes"], "method": "Plane-wave PAW r²SCAN, at a cutoff of 510 eV, with no spin–orbit coupling, zero-point energy, tunnelling or entropy. The periodic cell has 252 sites and one defect, 11.3 Å from its images. Its size is fixed, as are the atoms at its second boundary, 12.5 Å away. The perfect crystal's cell has 96 sites, and meshes that are about as dense. A learned potential proposed the defect's forms and the hops between them, some of several atoms at once, within about 4.5 Å of the boundary. An optimiser of ours then relaxed on r²SCAN's forces the forms that might be lowest, and the forms and saddles of the lowest routes, aiming at 0.03 eV/Å, on 4 k-points and with a Gaussian smearing of 0.25 eV. Those runs had no spin. Hops in which atoms pass from site to site in a ring round the cell, or that take an antisite about half its width from the rest of the defect, were left out. Each relaxed hop was traced from end to end, in steps that move no atom by more than about 1 Å, so a short one may have no points but its ends and its top. No frequencies were calculated. Each energy is a single point on 20 k-points, with a search for lower electronic states, extrapolated from a smearing of 0.15 eV. There the program solves a few k-points and interpolates to the rest, and the search's trials take a coarser mesh. The other methods are such single points on r²SCAN's deciding structures, on 20 k-points, scaled to their own volume of CoSi2: PBEsol (390 eV, lengths × 0.9993) and RPBE (390 eV, lengths × 1.0144). Lengths, charges and moments are r²SCAN's. A route is a chain of hops that carries C on without end, at least partly along the named direction, and its migration barrier is its highest point over that defect's lowest form. Each migration barrier counts from the lowest state in its own cell, so where the boundary binds the mover it can have a higher one than the crystal and still carry more.", "known_errors": "In random cases without a gap, a second search, twice as hard and on another potential, changed the easiest direction's value by 0.03 eV on average (2% of the mean value), and by over 0.1 eV in 4 of 32, and the other direction's by 0.02 eV on average (1% of the mean value), and by over 0.1 eV in 3 of 32. In tests, mostly of metals' grain boundaries, a new search in a cell of about twice the area changed the easiest direction's value by 0.15 eV on average (8% of the mean value), and by over 0.1 eV in 7 of 12, and the other direction's by 0.13 eV on average (6% of the mean value), and by over 0.1 eV in 3 of 11. One ordered boundary or interface at 0 K isn't a real one, which is more disordered and has many routes. ", "lab_check": "Too few measurements could be compared to pass or fail our migration barriers in conducting compounds. The mean error of r²SCAN was 1.56 eV for 3 loosely measured activation energies of guests in films of TiN (205% of their size, with all of ours too high). Such measurements disagree widely, and a film may have open gaps between its grains.", "clean_boundary": {"method": "r²SCAN", "crystal": "fluorite", "sigma": 9, "disorientation_deg": 38.94, "energy_J_m2": 0.974, "excess_volume_A": 0.09, "work_of_separation_J_m2": 2.75, "roomiest_hole_radius_A": 2.41, "roomiest_hole_radius_in_the_bulk_A": 2.3, "repeat_in_coincidence_cells": 1, "found_by": "A search of 718 trials on interatomic potentials, ranked by the learned PET-MAD, varied the grains' slide, the boundary's number of atoms and its repeat, at the crystal's composition. r²SCAN relaxed the lowest candidates, and this is the lowest of those that ended soundly, or the simplest that ties with it. Another form lies within 3% of its energy."}, "doubts": ["Some of these results are doubtful; see the notes after them."], "in_the_perfect_crystal": [{"defect": "C as an interstitial", "searched": {"PET-MAD": {"starts": 29, "forms": 5, "paths": 124}, "r²SCAN": {"forms": 5, "paths": 1, "further_tops_looked_at": 5}}, "forms": [{"form": "A", "C": {"neighbours_A": {"Si": [2.11, 2.12, 2.13, 2.13, 2.23, 2.57, 2.57, 2.63]}, "next_atom_beyond_those_A": 3.49, "Voronoi_volume_A3": 10.4, "Bader_charge_e": -2.27}, "antisites": ["C on Co"], "atoms_between_sites": ["Co"], "host_atoms_well_off_their_sites": 1, "over_the_lowest_form_eV": {"r²SCAN": 0.0}}, {"form": "B", "C": {"neighbours_A": {"Si": [1.74, 1.74], "Co": [1.81, 1.82]}, "next_atom_beyond_those_A": 3.02, "Voronoi_volume_A3": 10.2, "Bader_charge_e": -2.05}, "over_the_lowest_form_eV": {"r²SCAN": 0.9}}, {"form": "C", "C": {"neighbours_A": {"Si": [1.75, 2.14, 2.31, 2.33], "Co": [2.04, 2.04, 2.1]}, "next_atom_beyond_those_A": 2.87, "Voronoi_volume_A3": 9.1, "Bader_charge_e": -1.87}, "over_the_lowest_form_eV": {"r²SCAN": 1.46}}], "main_hops": [{"hop": 1, "between_forms": ["B", "C"], "atoms_that_move_A": [["C", 1.1]], "C_at_the_top": {"neighbours_A": {"Si": [1.73, 1.97, 2.09], "Co": [1.87, 2.25]}, "next_atom_beyond_those_A": 2.53, "Voronoi_volume_A3": 10.1, "Bader_charge_e": -2.06}, "top_over_its_two_ends_eV": {"r²SCAN": [0.62, 0.06]}, "top_over_the_lowest_form_eV": {"r²SCAN": 1.52}}], "lowest_route_in_any_direction": {"hops_in_a_repeat": 4, "repeat_A": 3.76, "highest_hop": 1, "migration_barrier_eV": {"r²SCAN": 1.52, "PBEsol": 1.54, "RPBE": 1.18}}}], "at_the_boundary": [{"defect": "C as an interstitial", "searched": {"PET-MAD": {"starts": 87, "forms": 62, "paths": 894}, "r²SCAN": {"forms": 11, "paths": 7, "further_tops_looked_at": 32}}, "forms": [{"form": "A", "C": {"height_A": 0.79, "neighbours_A": {"Si": [1.95, 1.95, 2.06, 2.06], "Co": [2.01]}, "next_atom_beyond_those_A": 2.66, "Voronoi_volume_A3": 9.9, "Bader_charge_e": -2.39}, "antisites": ["C on Co"], "atoms_between_sites": ["Co"], "host_atoms_well_off_their_sites": 1, "over_the_lowest_form_eV": {"r²SCAN": 0.0}}, {"form": "B", "C": {"height_A": 0.36, "neighbours_A": {"Si": [1.83, 1.86, 1.88], "Co": [1.89]}, "next_atom_beyond_those_A": 2.77, "Voronoi_volume_A3": 12.0, "Bader_charge_e": -2.35}, "over_the_lowest_form_eV": {"r²SCAN": 0.02}}, {"form": "C", "C": {"height_A": 0.82, "neighbours_A": {"Co": [1.77, 1.81], "Si": [1.83, 1.84]}, "next_atom_beyond_those_A": 2.76, "Voronoi_volume_A3": 10.7, "Bader_charge_e": -1.9}, "over_the_lowest_form_eV": {"r²SCAN": 0.34}}, {"form": "D", "C": {"height_A": 0.3, "neighbours_A": {"Si": [1.84, 1.94, 2.41], "Co": [1.89, 2.07, 2.11]}, "next_atom_beyond_those_A": 2.86, "Voronoi_volume_A3": 10.0, "Bader_charge_e": -1.92}, "atoms_between_sites": ["C", "Si"], "host_atoms_well_off_their_sites": 1, "over_the_lowest_form_eV": {"r²SCAN": 0.43}}, {"form": "E", "C": {"height_A": 0.07, "neighbours_A": {"Si": [1.8, 1.89, 1.92], "Co": [1.96, 2.18]}, "next_atom_beyond_those_A": 2.84, "Voronoi_volume_A3": 10.0, "Bader_charge_e": -2.32}, "over_the_lowest_form_eV": {"r²SCAN": 0.47}}, {"form": "F", "C": {"height_A": 0.86, "neighbours_A": {"Co": [1.79, 1.82], "Si": [2.18, 2.23, 2.23, 2.32, 2.33]}, "next_atom_beyond_those_A": 3.04, "Voronoi_volume_A3": 10.5, "Bader_charge_e": -1.28}, "over_the_lowest_form_eV": {"r²SCAN": 0.58}}, {"form": "G", "C": {"height_A": 0.15, "neighbours_A": {"Si": [1.79, 2.01, 2.14], "Co": [1.85, 2.11]}, "next_atom_beyond_those_A": 2.51, "Voronoi_volume_A3": 10.8, "Bader_charge_e": -1.9}, "over_the_lowest_form_eV": {"r²SCAN": 0.82}}], "main_hops": [{"hop": 1, "between_forms": ["C", "F"], "atoms_that_move_A": [["C", 0.76]], "C_at_the_top": {"height_A": 0.86, "neighbours_A": {"Co": [1.79, 1.82], "Si": [2.18, 2.23, 2.23, 2.32, 2.33]}, "next_atom_beyond_those_A": 3.04, "Voronoi_volume_A3": 10.5, "Bader_charge_e": -1.28}, "top": "Its higher end, as no barrier was found between the two.", "top_over_its_two_ends_eV": {"r²SCAN": [0.23, -0.01]}, "top_over_the_lowest_form_eV": {"r²SCAN": 0.58}}, {"hop": 2, "between_forms": ["B", "C"], "atoms_that_move_A": [["C", 2.05]], "C_at_the_top": {"height_A": 0.45, "neighbours_A": {"Si": [1.81, 1.84, 1.94], "Co": [1.93]}, "next_atom_beyond_those_A": 2.56, "Voronoi_volume_A3": 11.1, "Bader_charge_e": -2.4}, "top_over_its_two_ends_eV": {"r²SCAN": [0.73, 0.41]}, "top_over_the_lowest_form_eV": {"r²SCAN": 0.75}}, {"hop": 3, "between_forms": ["D", "B"], "atoms_that_move_A": [["C", 1.52], ["Si", 0.82]], "C_at_the_top": {"height_A": 0.45, "neighbours_A": {"Si": [1.81, 1.85, 1.95], "Co": [1.93]}, "next_atom_beyond_those_A": 2.55, "Voronoi_volume_A3": 11.0, "Bader_charge_e": -2.4}, "top_over_its_two_ends_eV": {"r²SCAN": [0.33, 0.73]}, "top_over_the_lowest_form_eV": {"r²SCAN": 0.75}}, {"hop": 4, "between_forms": ["G", "B"], "atoms_that_move_A": [["C", 1.19]], "C_at_the_top": {"height_A": 0.15, "neighbours_A": {"Si": [1.79, 2.01, 2.14], "Co": [1.85, 2.11]}, "next_atom_beyond_those_A": 2.51, "Voronoi_volume_A3": 10.8, "Bader_charge_e": -1.9}, "top": "Its higher end, as no barrier was found between the two.", "top_over_its_two_ends_eV": {"r²SCAN": [0.0, 0.8]}, "top_over_the_lowest_form_eV": {"r²SCAN": 0.82}}, {"hop": 5, "between_forms": ["E", "D"], "atoms_that_move_A": [["C", 2.38]], "C_at_the_top": {"height_A": 0.26, "neighbours_A": {"Co": [1.76, 2.01], "Si": [1.85, 1.98]}, "next_atom_beyond_those_A": 2.4, "Voronoi_volume_A3": 10.0, "Bader_charge_e": -1.75}, "top_over_its_two_ends_eV": {"r²SCAN": [0.59, 0.63]}, "top_over_the_lowest_form_eV": {"r²SCAN": 1.06}}, {"hop": 6, "between_forms": ["G", "E"], "atoms_that_move_A": [["C", 1.19], ["Si", 0.98], ["Co", 0.93]], "C_at_the_top": {"height_A": 0.01, "neighbours_A": {"Si": [1.76, 1.84], "Co": [1.81, 1.94]}, "next_atom_beyond_those_A": 2.4, "Voronoi_volume_A3": 10.5, "Bader_charge_e": -1.92}, "top_over_its_two_ends_eV": {"r²SCAN": [0.31, 0.67]}, "top_over_the_lowest_form_eV": {"r²SCAN": 1.14}}], "lowest_route_along_[1-10]": {"hops_in_a_repeat": 4, "repeat_A": {"[1-10]": 3.76, "[11-4]": 0.0}, "highest_hop": 2, "migration_barrier_eV": {"r²SCAN": 0.75, "PBEsol": 0.81, "RPBE": 0.68}}, "lowest_route_along_[11-4]": {"hops_in_a_repeat": 8, "repeat_A": {"[1-10]": 0.0, "[11-4]": 11.28}, "highest_hop": 6, "migration_barrier_eV": {"r²SCAN": 1.14, "PBEsol": 1.14, "RPBE": 0.97}}}], "result": {"in the perfect crystal": {"migration_barrier_eV": {"r²SCAN": 1.52, "PBEsol": 1.54, "RPBE": 1.18}}, "along [1-10]": {"migration_barrier_eV": {"r²SCAN": 0.75, "PBEsol": 0.81, "RPBE": 0.68}}, "along [11-4]": {"migration_barrier_eV": {"r²SCAN": 1.14, "PBEsol": 1.14, "RPBE": 0.97}}, "segregation_energy_eV_negative_if_bound": {"r²SCAN": -0.49, "PBEsol": -0.49, "RPBE": -0.63}, "easiest_top_over_the_lowest_state_in_the_perfect_crystal_eV": {"r²SCAN": 0.26, "PBEsol": 0.32, "RPBE": 0.04}, "easiest_direction_less_the_perfect_crystal_eV": {"r²SCAN": -0.77, "PBEsol": -0.73, "RPBE": -0.5}, "agreement": "The methods agree on the sign. In r²SCAN, PBEsol and RPBE the migration barrier is lower along the boundary. They span 0.27 eV, or 35% of the largest.", "with_the_segregation_energy_counted": {"about": "That difference plus the segregation energy is the change in the activation energy of the flux that this defect carries, while it's dilute and in equilibrium with the perfect crystal. A strongly bound one soon fills its sites, and then gains less. Another defect may carry more.", "easiest_direction_less_the_perfect_crystal_eV": {"r²SCAN": -1.25, "PBEsol": -1.22, "RPBE": -1.13}, "agreement": "The methods agree on the sign. In r²SCAN, PBEsol and RPBE that flux has a lower activation energy along the boundary. They span 0.12 eV, or 10% of the largest."}, "log10_rates": {"about": "The common logarithm of (kT/h) exp(−E/kT), per second, with that migration barrier as E. The prefactor is assumed, and entropies and correlation are left out, so it may be off by a few powers of ten. It's for a defect that is already there.", "at_100_C": {"easiest direction": {"r²SCAN": 2.8, "PBEsol": 2.0, "RPBE": 3.7, "spread": 1.7}, "perfect crystal": {"r²SCAN": -7.6, "PBEsol": -7.9, "RPBE": -3.0, "spread": 4.9}}, "at_400_C": {"easiest direction": {"r²SCAN": 7.5, "PBEsol": 7.1, "RPBE": 8.1, "spread": 1.0}, "perfect crystal": {"r²SCAN": 1.8, "PBEsol": 1.6, "RPBE": 4.3, "spread": 2.7}}}}, "structures": {"of": "C as an interstitial, at the boundary, relaxed in r²SCAN", "cell_A": [[11.276, 0.0, 0.0], [0.0, 11.276, 0.0], [0.0, 0.0, 24.9794]], "boundary_at_z_A": 12.49, "symbols": "Si Co Si Si Co Si Si Si Si Co Si Si Co Si Si Co Si Si Co Si Si Si Si Co Si Si Co Si Si Co Si Si Co Si Si Si Si Co Si Si Co Si Co Si Si Co Si Si Co Si Si Co Si Si Co Si Si Co Si Si Co Si Si Co Si Si Co Si Si Co Si Si Co Si Si Co Si Si Co Si Si Co Si Si Co Si Si Co Si Si Co Si Si Co Si Si Co Si Si Co Si Si Co Si Si Co Si Si Co Si Si Co Co Si Si Co Si Si Co Si Si Co Si Si Co Si Si Co Si Si Co Si Si Co Si Si Co Si Si Co Si Si Co Si Si Co Si Si Co Si Si Co Si Si Co Si Si Co Si Si Co Si Si Co Si Si Co Si Si Co Si Si Co Si Si Co Si Si Co Si Si Co Co Si Si Co Si Si Co Si Si Co Si Si Co Si Si Co Si Si Co Si Si Co Si Si Co Si Si Co Si Si Co Si Si Co Si Si Co Si Si Co Si Si Co Si Si Co Si Si Co Si Si Co Si Si Co Si Si Co Si Si Co Si Si Co Si Si Co Si Si Co C", "lowest_form_A": [[0.94, 6.16, 0.24], [2.82, 4.99, 0.6], [0.94, 3.66, 0.82], [2.82, 9.24, 1.07], [0.94, 8.1, 1.35], [2.82, 6.86, 1.88], [0.94, 1.26, 1.99], [0.94, 6.9, 22.99], [2.82, 1.22, 23.1], [0.94, 2.46, 23.63], [2.82, 3.6, 23.9], [0.94, 9.29, 24.16], [2.82, 10.62, 24.38], [0.94, 0.52, 24.74], [4.7, 6.16, 0.24], [6.58, 4.99, 0.6], [4.7, 3.66, 0.82], [6.58, 9.24, 1.07], [4.7, 8.1, 1.35], [6.58, 6.86, 1.88], [4.7, 1.26, 1.99], [4.7, 6.9, 22.99], [6.58, 1.22, 23.1], [4.7, 2.46, 23.63], [6.58, 3.6, 23.9], [4.7, 9.29, 24.16], [6.58, 10.62, 24.38], [4.7, 0.52, 24.74], [8.46, 6.16, 0.24], [10.34, 4.99, 0.6], [8.46, 3.66, 0.82], [10.34, 9.24, 1.07], [8.46, 8.1, 1.35], [10.34, 6.86, 1.88], [8.46, 1.26, 1.99], [8.46, 6.9, 22.99], [10.34, 1.22, 23.1], [8.46, 2.46, 23.63], [10.34, 3.6, 23.9], [8.46, 9.29, 24.16], [10.34, 10.62, 24.38], [8.46, 0.52, 24.74], [2.82, 0.01, 2.1], [0.94, 9.99, 2.72], [2.82, 4.39, 2.75], [0.94, 3.14, 3.1], [2.82, 1.88, 3.57], [0.94, 7.52, 3.62], [2.82, 6.28, 4.07], [2.82, 10.68, 4.4], [0.94, 5.02, 4.49], [0.94, 9.43, 4.89], [0.94, 2.54, 5.35], [2.82, 8.17, 5.38], [2.83, 1.27, 5.75], [0.95, 0.02, 6.23], [2.82, 5.67, 6.27], [0.95, 4.4, 6.71], [0.95, 8.81, 7.1], [2.82, 3.14, 7.12], [2.82, 7.55, 7.61], [2.84, 0.66, 7.97], [0.95, 6.29, 8.06], [0.95, 10.71, 8.47], [2.85, 9.44, 8.89], [0.95, 3.79, 8.9], [2.82, 2.52, 9.37], [0.95, 1.3, 9.76], [2.82, 6.98, 9.79], [0.95, 5.66, 10.32], [2.82, 4.41, 10.47], [0.95, 9.97, 10.49], [2.79, 8.87, 11.23], [0.95, 7.61, 11.46], [2.78, 2.01, 11.65], [0.95, -0.75, 12.58], [3.22, 10.67, 12.42], [2.84, 5.01, 12.74], [0.96, 6.18, 13.09], [2.81, 7.54, 13.34], [0.95, 1.76, 13.51], [2.79, 3.05, 13.82], [0.95, 4.31, 14.36], [2.69, 10.01, 14.55], [0.95, 11.29, 14.98], [2.85, 1.24, 15.25], [0.95, 6.84, 15.23], [2.82, 8.1, 15.61], [0.95, 9.32, 16.21], [2.83, 3.73, 16.1], [0.95, 4.96, 16.55], [0.95, 0.63, 17.1], [2.82, 6.24, 17.0], [2.87, 1.86, 17.42], [2.83, 8.72, 17.87], [0.95, 3.1, 17.89], [0.95, 9.97, 18.35], [2.84, 11.24, 18.73], [0.95, 5.61, 18.75], [2.82, 6.87, 19.22], [2.83, 2.51, 19.62], [0.94, 8.12, 19.66], [0.94, 3.76, 20.1], [0.94, 10.64, 20.53], [2.83, 5.01, 20.58], [2.83, 0.62, 20.92], [0.94, 1.85, 21.37], [2.82, 7.5, 21.41], [0.94, 8.76, 21.89], [2.82, 10.01, 22.24], [0.94, 4.34, 22.26], [2.82, 5.64, 22.88], [6.58, 0.01, 2.1], [4.7, 9.99, 2.71], [6.58, 4.39, 2.75], [4.7, 3.14, 3.1], [6.58, 1.88, 3.56], [4.7, 7.51, 3.61], [6.58, 6.27, 4.07], [6.58, 10.67, 4.4], [4.7, 5.01, 4.49], [4.7, 9.42, 4.88], [4.7, 2.54, 5.35], [6.58, 8.16, 5.37], [6.58, 1.27, 5.75], [4.71, 0.02, 6.2], [6.58, 5.65, 6.26], [4.7, 4.4, 6.71], [4.71, 8.78, 7.08], [6.58, 3.14, 7.1], [6.59, 7.52, 7.59], [6.59, 0.66, 7.96], [4.7, 6.28, 8.06], [4.71, 10.66, 8.4], [6.59, 9.43, 8.85], [4.7, 3.81, 8.9], [6.59, 2.55, 9.33], [4.72, 1.3, 9.66], [6.59, 6.96, 9.76], [4.7, 5.68, 10.34], [6.59, 4.43, 10.46], [4.73, 10.07, 10.58], [6.59, 8.84, 11.13], [4.7, 7.69, 11.44], [6.59, 2.1, 11.67], [4.72, 0.76, 11.81], [6.59, 10.82, 12.2], [6.59, 5.04, 12.74], [4.7, 6.23, 13.07], [6.59, 7.55, 13.28], [4.74, 2.01, 13.59], [6.59, 3.16, 13.92], [4.68, 4.37, 14.36], [6.59, 9.95, 14.39], [4.68, 11.19, 14.48], [6.59, 1.2, 15.18], [4.71, 6.86, 15.22], [6.59, 8.11, 15.57], [4.7, 9.37, 16.04], [6.59, 3.76, 16.13], [4.7, 4.98, 16.55], [4.71, 0.57, 16.88], [6.59, 6.24, 16.98], [6.59, 1.81, 17.36], [6.59, 8.72, 17.82], [4.73, 3.11, 17.89], [4.71, 9.99, 18.23], [6.58, 11.24, 18.71], [4.71, 5.62, 18.75], [6.58, 6.88, 19.2], [6.58, 2.49, 19.58], [4.71, 8.14, 19.62], [4.72, 3.76, 20.1], [4.7, 10.62, 20.47], [6.58, 5.02, 20.57], [6.58, 0.61, 20.9], [4.71, 1.85, 21.37], [6.58, 7.5, 21.4], [4.7, 8.77, 21.86], [6.58, 10.01, 22.24], [4.7, 4.34, 22.26], [6.58, 5.64, 22.88], [10.34, 0.01, 2.1], [8.46, 9.99, 2.71], [10.34, 4.39, 2.75], [8.46, 3.14, 3.1], [10.34, 1.88, 3.57], [8.46, 7.51, 3.61], [10.34, 6.28, 4.07], [10.34, 10.68, 4.4], [8.46, 5.01, 4.49], [8.46, 9.42, 4.88], [8.46, 2.54, 5.35], [10.34, 8.17, 5.38], [10.34, 1.27, 5.75], [8.46, 0.02, 6.2], [10.35, 5.67, 6.27], [8.47, 4.4, 6.71], [8.46, 8.78, 7.08], [10.35, 3.14, 7.12], [10.35, 7.55, 7.61], [10.34, 0.66, 7.97], [8.47, 6.28, 8.06], [8.47, 10.66, 8.4], [10.33, 9.44, 8.89], [8.48, 3.81, 8.9], [10.36, 2.52, 9.37], [8.45, 1.3, 9.66], [10.35, 6.98, 9.79], [8.48, 5.69, 10.34], [10.36, 4.41, 10.47], [8.45, 10.07, 10.58], [10.4, 8.87, 11.23], [8.48, 7.69, 11.44], [10.4, 2.01, 11.66], [8.46, 0.76, 11.81], [9.96, 10.67, 12.42], [10.35, 5.02, 12.74], [8.48, 6.23, 13.07], [10.37, 7.54, 13.34], [8.44, 2.01, 13.59], [10.39, 3.05, 13.82], [8.5, 4.37, 14.36], [10.49, 10.01, 14.55], [8.5, 11.19, 14.48], [10.33, 1.24, 15.25], [8.48, 6.86, 15.22], [10.36, 8.1, 15.61], [8.48, 9.37, 16.04], [10.35, 3.73, 16.1], [8.48, 4.98, 16.55], [8.46, 0.57, 16.88], [10.35, 6.24, 17.0], [10.3, 1.86, 17.42], [10.34, 8.72, 17.86], [8.44, 3.11, 17.89], [8.46, 9.99, 18.23], [10.33, 11.24, 18.73], [8.46, 5.62, 18.75], [10.34, 6.87, 19.22], [10.33, 2.51, 19.62], [8.46, 8.14, 19.62], [8.45, 3.76, 20.1], [8.46, 10.62, 20.47], [10.33, 5.01, 20.57], [10.33, 0.62, 20.92], [8.45, 1.85, 21.37], [10.34, 7.5, 21.4], [8.46, 8.77, 21.86], [10.33, 10.01, 22.24], [8.46, 4.34, 22.26], [10.34, 5.64, 22.88], [0.95, 1.06, 11.7]], "top_of_the_easiest_route_A": [[0.94, 6.16, 0.24], [2.82, 4.99, 0.6], [0.94, 3.66, 0.82], [2.82, 9.24, 1.07], [0.94, 8.1, 1.35], [2.82, 6.86, 1.88], [0.94, 1.26, 1.99], [0.94, 6.9, 22.99], [2.82, 1.22, 23.1], [0.94, 2.46, 23.63], [2.82, 3.6, 23.9], [0.94, 9.29, 24.16], [2.82, 10.62, 24.38], [0.94, 0.52, 24.74], [4.7, 6.16, 0.24], [6.58, 4.99, 0.6], [4.7, 3.66, 0.82], [6.58, 9.24, 1.07], [4.7, 8.1, 1.35], [6.58, 6.86, 1.88], [4.7, 1.26, 1.99], [4.7, 6.9, 22.99], [6.58, 1.22, 23.1], [4.7, 2.46, 23.63], [6.58, 3.6, 23.9], [4.7, 9.29, 24.16], [6.58, 10.62, 24.38], [4.7, 0.52, 24.74], [8.46, 6.16, 0.24], [10.34, 4.99, 0.6], [8.46, 3.66, 0.82], [10.34, 9.24, 1.07], [8.46, 8.1, 1.35], [10.34, 6.86, 1.88], [8.46, 1.26, 1.99], [8.46, 6.9, 22.99], [10.34, 1.22, 23.1], [8.46, 2.46, 23.63], [10.34, 3.6, 23.9], [8.46, 9.29, 24.16], [10.34, 10.62, 24.38], [8.46, 0.52, 24.74], [2.82, 0.0, 2.1], [0.95, 9.98, 2.71], [2.83, 4.38, 2.74], [0.95, 3.14, 3.11], [2.83, 1.87, 3.56], [0.95, 7.5, 3.61], [2.83, 6.27, 4.07], [2.84, 10.66, 4.4], [0.96, 5.01, 4.49], [0.96, 9.42, 4.88], [0.96, 2.53, 5.35], [2.84, 8.16, 5.38], [2.85, 1.25, 5.74], [0.97, 0.0, 6.22], [2.86, 5.64, 6.27], [0.97, 4.39, 6.72], [0.98, 8.78, 7.09], [2.86, 3.13, 7.05], [2.86, 7.53, 7.6], [2.87, 0.6, 7.95], [0.99, 6.27, 8.07], [0.99, 10.64, 8.42], [2.87, 9.42, 8.9], [0.99, 3.77, 8.9], [2.87, 2.49, 9.25], [1.0, 1.27, 9.7], [2.87, 6.95, 9.77], [1.03, 5.67, 10.4], [2.94, 4.42, 10.34], [1.01, 10.09, 10.63], [2.87, 8.81, 11.19], [0.97, 7.7, 11.44], [3.01, 1.98, 11.55], [1.08, 0.75, 11.87], [2.89, 10.77, 12.27], [2.33, 5.23, 12.55], [0.68, 6.37, 13.15], [2.77, 7.56, 13.3], [0.93, 2.06, 13.59], [2.84, 3.3, 13.82], [0.86, 4.45, 14.41], [2.78, 9.98, 14.48], [0.92, 11.28, 14.56], [2.79, 1.33, 15.2], [0.88, 6.9, 15.3], [2.79, 8.1, 15.57], [0.9, 9.4, 16.05], [2.78, 3.78, 16.12], [0.92, 5.01, 16.59], [0.92, 0.61, 16.9], [2.8, 6.26, 17.0], [2.79, 1.87, 17.37], [2.79, 8.74, 17.84], [0.91, 3.12, 17.89], [0.92, 10.01, 18.24], [2.79, 11.27, 18.71], [0.92, 5.64, 18.78], [2.8, 6.9, 19.22], [2.8, 2.51, 19.6], [0.92, 8.16, 19.63], [0.92, 3.77, 20.1], [0.93, 10.64, 20.47], [2.8, 5.02, 20.57], [2.81, 0.62, 20.9], [0.93, 1.85, 21.37], [2.81, 7.51, 21.41], [0.93, 8.77, 21.87], [2.81, 10.02, 22.23], [0.94, 4.34, 22.27], [2.82, 5.64, 22.88], [6.58, 0.0, 2.11], [4.71, 9.98, 2.71], [6.59, 4.38, 2.75], [4.71, 3.14, 3.1], [6.59, 1.87, 3.58], [4.71, 7.5, 3.61], [6.6, 6.27, 4.07], [6.6, 10.66, 4.41], [4.72, 5.01, 4.47], [4.72, 9.41, 4.88], [4.73, 2.52, 5.34], [6.61, 8.16, 5.37], [6.61, 1.26, 5.77], [4.73, -0.0, 6.23], [6.63, 5.64, 6.26], [4.75, 4.38, 6.68], [4.74, 8.77, 7.1], [6.62, 3.11, 7.13], [6.64, 7.53, 7.58], [6.62, 0.63, 8.0], [4.75, 6.28, 7.99], [4.75, 10.64, 8.44], [6.62, 9.41, 8.91], [4.78, 3.75, 8.85], [6.64, 2.5, 9.4], [4.75, 1.26, 9.74], [6.66, 6.94, 9.75], [4.79, 5.68, 10.18], [6.64, 4.42, 10.46], [4.75, 10.03, 10.64], [6.59, 8.76, 11.2], [4.71, 7.58, 11.42], [6.65, 1.98, 11.71], [4.78, 0.63, 11.92], [6.68, 10.74, 12.26], [6.54, 4.99, 12.73], [4.48, 5.95, 12.95], [6.4, 7.48, 13.3], [4.72, 1.97, 13.62], [6.58, 3.12, 13.93], [4.77, 4.34, 14.5], [6.51, 9.98, 14.47], [4.64, 11.25, 14.64], [6.55, 1.24, 15.25], [4.62, 6.81, 15.14], [6.47, 8.08, 15.54], [4.64, 9.38, 16.07], [6.58, 3.75, 16.17], [4.68, 5.0, 16.6], [4.67, 0.6, 16.93], [6.55, 6.26, 17.0], [6.56, 1.84, 17.41], [6.54, 8.73, 17.82], [4.68, 3.11, 17.9], [4.67, 10.0, 18.26], [6.55, 11.24, 18.73], [4.68, 5.64, 18.78], [6.56, 6.9, 19.22], [6.56, 2.51, 19.61], [4.68, 8.16, 19.63], [4.68, 3.77, 20.11], [4.68, 10.64, 20.48], [6.56, 5.02, 20.58], [6.56, 0.62, 20.91], [4.68, 1.86, 21.37], [6.57, 7.51, 21.41], [4.69, 8.77, 21.87], [6.57, 10.02, 22.24], [4.69, 4.34, 22.27], [6.58, 5.64, 22.88], [10.34, 0.0, 2.1], [8.47, 9.98, 2.71], [10.34, 4.38, 2.75], [8.47, 3.14, 3.11], [10.34, 1.87, 3.58], [8.47, 7.5, 3.61], [10.35, 6.27, 4.07], [10.36, 10.67, 4.41], [8.48, 5.0, 4.5], [8.49, 9.42, 4.88], [8.49, 2.52, 5.36], [10.36, 8.16, 5.38], [10.36, 1.26, 5.77], [8.49, 0.0, 6.23], [10.37, 5.64, 6.27], [8.5, 4.38, 6.73], [8.51, 8.78, 7.1], [10.38, 3.12, 7.13], [10.39, 7.52, 7.6], [10.38, 0.64, 8.0], [8.51, 6.26, 8.07], [8.5, 10.65, 8.44], [10.38, 9.43, 8.88], [8.52, 3.78, 8.93], [10.39, 2.51, 9.39], [8.52, 1.26, 9.76], [10.4, 6.95, 9.78], [8.55, 5.66, 10.36], [10.42, 4.4, 10.5], [8.48, 10.04, 10.63], [10.39, 8.86, 11.13], [8.52, 7.67, 11.41], [10.4, 2.01, 11.69], [8.56, 0.64, 11.91], [10.5, 10.8, 12.26], [10.18, 5.09, 12.73], [8.33, 6.29, 13.09], [10.16, 7.68, 13.32], [8.46, 2.0, 13.6], [10.32, 3.18, 13.89], [8.42, 4.4, 14.39], [10.3, 10.02, 14.48], [8.41, 11.24, 14.62], [10.31, 1.27, 15.22], [8.41, 6.88, 15.25], [10.28, 8.15, 15.62], [8.37, 9.37, 16.06], [10.31, 3.77, 16.14], [8.44, 5.01, 16.58], [8.43, 0.59, 16.92], [10.3, 6.28, 17.01], [10.31, 1.84, 17.38], [10.31, 8.75, 17.86], [8.44, 3.11, 17.9], [8.42, 9.99, 18.25], [10.3, 11.25, 18.72], [8.44, 5.64, 18.77], [10.32, 6.9, 19.23], [10.32, 2.51, 19.6], [8.44, 8.16, 19.63], [8.45, 3.77, 20.1], [8.44, 10.63, 20.48], [10.32, 5.02, 20.58], [10.32, 0.62, 20.91], [8.45, 1.85, 21.37], [10.33, 7.51, 21.41], [8.45, 8.77, 21.88], [10.33, 10.02, 22.24], [8.45, 4.34, 22.27], [10.34, 5.64, 22.88], [3.35, 3.84, 12.04]]}, "notes_on_the_results": {"doubts": ["For C as an interstitial, at the boundary: its lowest form has an atom on another element's site, and might come apart. Such forms weren't sought systematically, so other cells may have one that was missed. Its routes don't pass that form, so its barriers assume equilibrium between the forms, and leaving it may take more.", "For C as an interstitial, at the boundary: its lowest form also has Co of the clean cell over 0.7 Å from any site, as when the guest pushes an atom aside or takes its place.", "For C as an interstitial, in the perfect crystal: its lowest form has an atom on another element's site, and might come apart. Such forms weren't sought systematically, so other cells may have one that was missed. In r²SCAN, at the relaxations' settings, it lies 0.82 eV under the lowest relaxed form with none, from which its barriers would be that much lower. Its routes don't pass that form, so its barriers assume equilibrium between the forms, and leaving it may take more.", "For C as an interstitial, in the perfect crystal: its lowest form also has Co of the clean cell over 0.7 Å from any site, as when the guest pushes an atom aside or takes its place."]}, "run_times": ["search for forms and paths on the learned potential PET-MAD, 2 runs (97 to 253 atoms): 3 to 19,304 s each on 16 vCPUs (AMD EPYC).", "r²SCAN relaxations of forms, paths and saddles in the DFT code, 30 runs (253 atoms): 215 to 3,604 s each on 16 vCPUs (AMD EPYC, AMD EPYC 9755, Intel Xeon, Intel Xeon 6975P-C).", "search for forms and paths on the learned potential PET-MAD, 16 runs (97 to 253 atoms): 2 to 6,735 s each on 8 vCPUs (AMD EPYC, Intel Xeon).", "r²SCAN single point, with a search for lower electronic states, in the DFT code, 12 runs (253 atoms): 64 to 94 s each on one H100.", "PBEsol stresses of the perfect crystal, for its lattice, in the DFT code (3 atoms): 6 s on 16 vCPUs (AMD EPYC).", "PBEsol single point, with a search for lower electronic states, in the DFT code, 4 runs (253 atoms): 32 to 35 s each on one H100.", "RPBE stresses of the perfect crystal, for its lattice, in the DFT code (3 atoms): 6 s on 16 vCPUs (AMD EPYC).", "RPBE single point, with a search for lower electronic states, in the DFT code, 5 runs (252 to 253 atoms): 33 to 40 s each on one H100.", "r²SCAN single point, with a search for lower electronic states, in the DFT code (252 atoms): 60 s on one H200.", "PBEsol single point, with a search for lower electronic states, in the DFT code (252 atoms): 29 s on one H200.", "r²SCAN relaxations of forms, paths and saddles in the DFT code, 9 runs (97 atoms): 92 to 2,736 s each on 8 vCPUs (AMD EPYC, AMD EPYC 9755, Intel Xeon).", "r²SCAN single point, with a search for lower electronic states, in the DFT code, 5 runs (96 to 97 atoms): 316 to 971 s each on 8 vCPUs (AMD EPYC, AMD EPYC 9755, Intel Xeon).", "PBEsol single point, with a search for lower electronic states, in the DFT code, 3 runs (96 to 97 atoms): 119 to 183 s each on 8 vCPUs (AMD EPYC, AMD EPYC 9755).", "RPBE single point, with a search for lower electronic states, in the DFT code, 3 runs (96 to 97 atoms): 137 to 360 s each on 8 vCPUs (AMD EPYC, AMD EPYC 9755, Intel Xeon)."]}